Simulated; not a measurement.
{"series": "Films of Ni2ScAl (Heusler) with diffuse faces", "what_changes": "the face and the current's direction", "about": "These values are gathered from the members' own records, and the series may have further members that aren't given here. A pair of members is compared in the methods that have both. The methods disagree on it if two put it in opposite orders, each by more than any stated margin, and it's otherwise too close to tell if one is within that margin. Signs are counted likewise. A percentage is null where the mean size is within the margin. Agreement between methods doesn't show that they're right.", "quantities": [{"quantity": "the resistivity at 10 nm and 295 K, in µΩ cm", "methods_and_checks": ["Plane-wave PAW DFT, on perfect crystals, each at its functional's own 0 K lattice. Each film or square line is a flawless single crystal at 295 K, with the bulk's bands, and with walls that are assumed to scatter every electron diffusely. Grain boundaries, liners, surface states and confinement are left out, so the narrowest widths only show that model's limit. It's solved in the relaxation-time approximation, in which each state takes the transport time of the nearest patch of the Fermi surface in the bulk's full Boltzmann solution for scattering by phonons. A mean is over 192 evenly spread orientations, as for long grains in series. This model passed its lab check on elemental metals' films. With diffuse faces the main method differed from 16 measured rises in resistivity of thin single-crystal films, of 6 elemental metals and nearly all from one laboratory, by 39% on average (12 too low), where our limit for passing is 50%, and gave about half of the one magnet's. It differed from 12 less certain values by a factor of 1.5 on average. An earlier study of this model missed a stricter limit on more films. Lines are unchecked. No compound has a firm check. The indices count a conventional cell whose a, b and c are 6.01, 6.01 and 6.01 Å."], "members": [{"member": "(001), with the current along [110]", "r²SCAN": 15.5, "PBEsol": 14.7, "RPBE": 16.1}, {"member": "(001), with the current at right angles to [110]", "r²SCAN": 15.5, "PBEsol": 14.7, "RPBE": 16.1}, {"member": "(110), with the current along [1-10]", "r²SCAN": 21.9, "PBEsol": 21.1, "RPBE": 22.3}, {"member": "(110), with the current at right angles to [1-10]", "r²SCAN": 15.5, "PBEsol": 14.7, "RPBE": 16.1}, {"member": "(111), with the current along [10-1]", "r²SCAN": 20.4, "PBEsol": 19.6, "RPBE": 20.8}, {"member": "(111), with the current at right angles to [10-1]", "r²SCAN": 20.4, "PBEsol": 19.6, "RPBE": 20.8}], "agreement": {"margin": 0.2, "all methods": {"on_each_member's_sign": {"agree": 6, "disagree": 0}, "on_each_pair's_order": {"agree": 11, "disagree": 0, "too_close_to_tell": 4}}, "PBEsol against r²SCAN": {"on_each_member's_sign": {"agree": 6, "disagree": 0}, "on_each_pair's_order": {"agree": 11, "disagree": 0, "too_close_to_tell": 4}, "mean_difference": -0.8, "mean_absolute_difference_as_percent_of_the_mean_size": 4.4, "mean_absolute_difference_in_changes_between_members_as_percent_of_their_mean_size": 0.0}, "RPBE against r²SCAN": {"on_each_member's_sign": {"agree": 6, "disagree": 0}, "on_each_pair's_order": {"agree": 11, "disagree": 0, "too_close_to_tell": 4}, "mean_difference": 0.5, "mean_absolute_difference_as_percent_of_the_mean_size": 2.7, "mean_absolute_difference_in_changes_between_members_as_percent_of_their_mean_size": 3.5}}}]}